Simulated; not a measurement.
{"film": "amorphous InGaZnO₄", "defect": "one N in place of an O", "series": "N atoms in place of O in amorphous InGaZnO₄, from site to site", "method": "Plane-wave PAW DFT in our DFT code, at the one k-point (¼, ¼, ¼) and at the film's own fixed lattice. r²SCAN found the structures, with the middle of a smooth cutoff at 330 eV in the searches and then at 540 eV. HSE06, DD-PBE0 and HISS are single points at those structures, at 510 eV. DD-PBE0 has 1/ε∞ = 0.276 of exact exchange, by the film's calculated ε∞, and HISS is a double range-separated hybrid. An even number of electrons was relaxed without spin, and then tested for a lower magnetic state in r²SCAN, but not in the hybrids. \"HSE06, relaxed\" is no single point, but has each structure converged again in HSE06. At each charge DFT relaxed starting structures about the site. Where a first round of those gave a form of the wanted sort, with an even number of electrons, a learned potential proposed more. The lowest form of that sort was taken, which needn't be the lowest in the cell. Where hops were searched, it then settled, step by step, into any lower minimum that it reaches with its charge kept, either over less than 0.2 eV or, if that minimum is no hop away, by a way no higher than its lowest hop. The film wasn't annealed about it. At −1 it's the ion N³⁻ at the chosen O's site, or within 2.5 Å of it. At 0 that N has one hole, and at +1 it's bonded to a neighbouring O, wherever the two then lie. A lone N with two holes, or one that is bonded to several O, wasn't searched. A single hole counts as trapped if two atoms have at least 0.45 of its spin in r²SCAN, by Hirshfeld's moments. r²SCAN tends to spread a hole, and to distort the film too little about it. It may find none where a hybrid would, and the hybrids' single points may bind one too weakly. That, or a missed form, would make the correlation energy U too low. A formation energy has the Fermi level at the same method's conduction edge, counts N from ½N₂ and O from ½O₂ at rest, and has Kumagai and Oba's correction for a charge's images. A level (q/q′) is the Fermi level at which those charges' lowest forms tie. Unless they say otherwise, levels are counted from the same method's conduction edge in the perfect cell, with its atoms at rest, so a positive one is in the band. The valence edge is that cell's highest filled level, and a level under it means that the holes would rather be in the band. Two charges' forms may lie at different places, and what is calculated from both then includes the energy of that move. The edges are from a 2×2×2 mesh through Γ. Electrons that spread over more than a quarter of the atoms are the band's, and give no value. Atoms' charges and spins, lengths and harmonic wavenumbers are r²SCAN's, the last with all but the defect's own atoms held. A free energy adds the ideal gases, those atoms' modes and an O₂'s spin states, less the chosen O's three modes for each O of the film that those atoms include or replace, and no other change in the film's vibrations or edges. To see whether the glass itself had relaxed, each of r²SCAN's forms was undone and relaxed, which can miss a gain. A form one hop away wasn't, and may include one. It's the end of a hop that was recorded, and others may end lower. In, Ga and Zn count as bonded to O, F or N within 2.65, 2.35 and 2.5 Å, and to Cl within 0.35 more. Two anions are bonded within 2.1 Å, or 2.3 with Cl. A metal's count of O leaves out an added O₂. Its bond to O is broken or made if it passes that length by 0.15 Å on both sides. Coordinates are in Å from the middle of the defect's anions, or from the O that has most of a lone hole, as are a form's distances to the chosen site and to other forms. The film's change leaves out any atom that is added or taken out, with its bonds.", "film's_making": "The film is modelled by 8 cubic, periodic and stoichiometric cells of 168 atoms, with no surface and no hydrogen of their own. A learned potential cooled each from a melt, at 10 K/ps from 1,900 to 700 K, at no pressure. r²SCAN relaxed the cells to zero pressure, though a cube keeps a shear stress of about 1 GPa, and aged them: it put a vacancy (neutral, and +2) or a proton at each O, or a hydride beside each metal atom, relaxed, undid that and relaxed again, and kept any form that was over 0.04 eV lower with no O–O or metal–metal bond. A wider search can still find lower ones. A sputtered or ALD film isn't made so, and its structure may differ.", "known_errors": "At 30 sites of ten such defects in three compositions, r²SCAN's search was repeated with up to twice the starts and other random shakes. Of their 55 forms, 51 kept their energy within 0.05 eV. The other four differed by 0.3 to 0.5 eV (20 to 35% of r²SCAN's mean gap), two each way, so a search can miss a lower form. In cells four times as large, relaxed again in r²SCAN at the lower cutoff and with no new search, 55 formation energies moved by 0.13 eV, and 39 levels by 0.12 (root mean squares; both about 9% of that gap). Those of charged added O, of two holes and of two trapped electrons moved by up to 0.5. At the same structures, 16 r²SCAN levels differed in VASP by 0.04 eV, and 47 formation energies by 0.08 (root mean squares; 3 and 6% of that gap). From each method's conduction edge, 27 two-electron levels of added O, and of N, F or Cl in an O's place, lay on average 0.60 eV higher in r²SCAN than in the RPA with G₀W₀'s edge, and 0.42 higher in HSE06 (20 and 14% of G₀W₀'s gap). DD-PBE0's and HISS's differed from the RPA's by 2 and 4% of it (root mean squares).", "lab_check": "No energy or level of this defect in an amorphous film was compared with a measurement, so those and their trends with composition are unchecked. In crystals, the enthalpies of making Zn₃N₂, GaN and InN from their metals' oxides and N₂, with O₂ given off, were compared with measured ones, at 298 K and with r²SCAN's harmonic modes. HSE06's were 8% too low (0.39 eV for each N; a root mean square), which misses our bar of 0.2 eV, DD-PBE0's 8%, r²SCAN's 6% and HISS's 3%. HSE06's changes between metals were off by 22% of the measured changes, within our bar of 50%. In crystalline ZnO, the (0/−1) level's depth under the conduction edge was compared with a measured optical threshold. HSE06's was 45% too shallow (0.95 eV), which misses our bar of 0.3 eV, r²SCAN's 72%, DD-PBE0's 30% and HISS's 27%, though a threshold can overstate a level's depth. There HSE06 puts most of the neutral form's hole on N, as is observed. The level's change between oxides is unchecked. HSE06's gap of amorphous InGaZnO₄ is 21% under measured ones, and DD-PBE0's and HISS's are 8 to 9% over.", "cell": {"atoms": "In24 Ga24 Zn24 O96", "side_Å": 12.93, "film's_density_g/cm³": 5.84}, "site": "cell 1, site 94 (In3), an O that was chosen at random, apart from its cell's others", "that_O_in_the_perfect_film": {"its_metals_(and_how_many_O_each_has)": "In at 2.05 Å (5 O), In at 2.06 Å (5 O), In at 2.12 Å (5 O)", "Bader_charge_e": -1.28, "electron's_potential_energy_over_the_mean_at_O_eV": 0.17, "atoms_within_3.5_Å_of_it_xyz": "O 0.00 0.00 0.00; In 0.17 1.89 0.77; In -1.61 -0.49 -1.19; In 1.76 -1.16 -0.20; O 0.63 0.85 2.60; O 0.70 -2.42 -1.41; Zn 0.93 1.42 -2.40; O 2.48 0.36 -1.54; O -2.86 -0.37 0.59; O 0.25 2.73 -1.18; O 1.32 -2.16 1.67; O -0.51 0.28 -3.03; In -0.03 -1.12 2.88; O -2.54 1.48 -1.37; O -1.29 -2.47 1.98; O -1.81 2.84 0.84"}, "cell's_gap_eV": {"r²SCAN": 1.29, "HSE06": 2.4, "DD-PBE0": 3.35, "HISS": 3.29, "HSE06, relaxed": 2.44}, "calculated_static_permittivity_in_the_correction": 13.1, "charges": [{"charge": "+1", "starting_structures": "33, of which 1 shared their charge with a band, or had no bond to hold it", "it_is": "N bonded to an O", "bonds": ["O–N at 1.500 Å"], "its_anions": [{"atom": "O", "its_metals_(and_how_many_O_each_has)": "Ga at 1.87 Å (4 O), Zn at 2.01 Å (4 O)", "Bader_charge_e": -0.9}, {"atom": "N", "its_metals_(and_how_many_O_each_has)": "Ga at 1.96 Å (3 O), In at 2.12 Å (3 O), In at 2.31 Å (5 O)", "Bader_charge_e": -0.85}], "from_the_chosen_site_Å": 2.58, "film's_change": {"furthest_move": "O by 1.26 Å", "move_over_0.5_Å": "7 O, 2 In and 1 Zn", "bonds_broken": "6 In–O, 2 Ga–O and 3 Zn–O", "bonds_made": "5 In–O, 1 Ga–O and 3 Zn–O"}, "atoms_within_3.5_Å_xyz": "O -0.28 0.43 -0.55; N 0.28 -0.43 0.55; Ga -0.73 0.40 2.02; Ga -1.80 -0.09 -1.49; Zn 0.43 2.29 -0.28; In 0.34 -2.46 -0.02; O 0.30 1.94 1.68; In 2.28 0.51 1.24; O 2.25 1.68 -0.55; O 1.63 -0.94 -2.29; O -2.52 0.11 1.95; O -2.96 -1.19 -0.67; O -0.95 -2.83 1.58; Zn 2.92 0.32 -1.71; O -1.16 -0.54 -3.17", "its_own_atoms'_wavenumbers_cm⁻¹": [825, 699, 593, 446, 320, 250], "formation_energy_eV": {"r²SCAN": 5.78, "HSE06": 5.8, "DD-PBE0": 6.23, "HISS": 6.31, "HSE06, relaxed": 5.81}, "of_which_the_images'_correction_in_r²SCAN_eV": 0.05, "to_add_for_a_free_energy_eV": {"against": "1 bar of N₂ and 0.2 bar of O₂"}}, {"charge": "0", "starting_structures": "7, of which 1 shared their charge with a band, or had no bond to hold it", "its_anions": [{"atom": "N", "its_metals_(and_how_many_O_each_has)": "In at 2.09 Å (4 O), In at 2.10 Å (4 O), In at 2.15 Å (4 O)", "Bader_charge_e": -1.11, "spin": 0.8}], "atoms_with_at_least_0.1_of_the_hole's_spin": [{"atom": "N", "its_metals_(and_how_many_O_each_has)": "In at 2.09 Å (4 O), In at 2.10 Å (4 O), In at 2.15 Å (4 O)", "Bader_charge_e": -1.11, "spin": 0.8, "is_the_defect's_own_atom": true}], "from_the_chosen_site_Å": 0.1, "film's_change": {"furthest_move": "O by 0.24 Å"}, "atoms_within_3.5_Å_xyz": "N 0.00 0.00 0.00; In 0.13 1.90 0.87; In -1.72 -0.47 -1.11; In 1.77 -1.21 -0.13; Zn 0.90 1.44 -2.31; O 2.45 0.36 -1.46; O 0.60 0.81 2.70; O 0.22 2.75 -1.10; O -2.90 -0.35 0.71; O 0.80 -2.61 -1.25; O -0.53 0.29 -2.95; O 1.31 -2.18 1.79; In -0.04 -1.16 3.03; O -2.60 1.51 -1.28; O -1.30 -2.45 2.06", "formation_energy_eV": {"r²SCAN": 4.62, "HSE06": 4.63, "DD-PBE0": 4.63, "HISS": 4.67, "HSE06, relaxed": 4.63}}, {"charge": "−1", "starting_structures": "23", "it_is": "a nitride ion", "its_anions": [{"atom": "N", "its_metals_(and_how_many_O_each_has)": "In at 2.06 Å (4 O), In at 2.08 Å (4 O), In at 2.13 Å (4 O), In at 2.37 Å (5 O)", "Bader_charge_e": -1.5}], "from_the_chosen_site_Å": 0.39, "film's_change": {"furthest_move": "In by 0.35 Å"}, "atoms_within_3.5_Å_xyz": "N 0.00 0.00 0.00; In 0.28 2.00 0.43; In -1.48 -0.37 -1.43; In 1.79 -1.02 -0.52; In -0.02 -0.84 2.22; O 0.81 1.09 2.39; O -2.84 -0.24 0.32; O 1.39 -2.13 1.36; O 0.82 -2.36 -1.73; O -1.24 -2.41 1.64; O 2.54 0.50 -1.91; O 0.32 2.87 -1.55; Zn 1.00 1.58 -2.77; O -2.46 1.59 -1.69; Ga -2.89 1.55 0.92; O -0.42 0.41 -3.39; O -1.73 3.00 0.48", "its_own_atoms'_wavenumbers_cm⁻¹": [663, 602, 392], "highest_filled_Kohn–Sham_level,_where_it's_over_the_valence_edge_and_lies_at_the_defect,_from_the_conduction_edge_eV": {"r²SCAN": -0.91, "HSE06": -1.81, "DD-PBE0": -2.72, "HISS": -2.57, "HSE06, relaxed": -1.88}, "formation_energy_eV": {"r²SCAN": 4.27, "HSE06": 4.02, "DD-PBE0": 3.66, "HISS": 3.91, "HSE06, relaxed": 3.99}, "of_which_the_images'_correction_in_r²SCAN_eV": 0.12, "to_add_for_a_free_energy_eV": {"against": "1 bar of N₂ and 0.2 bar of O₂", "100 °C": -0.05}}], "between_the_charges'_forms_in_r²SCAN_Å": {"+1 and 0": 2.6, "+1 and −1": 2.7, "0 and −1": 0.5}, "levels_from_the_conduction_edge_eV": {"(+1/−1)": {"r²SCAN": -0.76, "HSE06": -0.89, "DD-PBE0": -1.29, "HISS": -1.2, "HSE06, relaxed": -0.91}, "(+1/0)": {"r²SCAN": -1.16, "HSE06": -1.17, "DD-PBE0": -1.6, "HISS": -1.64, "HSE06, relaxed": -1.17}, "(0/−1)": {"r²SCAN": -0.35, "HSE06": -0.61, "DD-PBE0": -0.97, "HISS": -0.76, "HSE06, relaxed": -0.64}}, "those_levels_over_the_valence_edge_eV": {"(+1/−1)": {"r²SCAN": 0.53, "HSE06": 1.51, "DD-PBE0": 2.06, "HISS": 2.09, "HSE06, relaxed": 1.53}, "(+1/0)": {"r²SCAN": 0.13, "HSE06": 1.23, "DD-PBE0": 1.75, "HISS": 1.65, "HSE06, relaxed": 1.27}, "(0/−1)": {"r²SCAN": 0.94, "HSE06": 1.8, "DD-PBE0": 2.38, "HISS": 2.53, "HSE06, relaxed": 1.8}}, "correlation_energy_U,_the_second_electron's_level_less_the_first's_eV": {"r²SCAN": 0.81, "HSE06": 0.57, "DD-PBE0": 0.63, "HISS": 0.88, "HSE06, relaxed": 0.53}, "stablest_of_these_charges_at_the_conduction_edge,_before_any_hop": {"r²SCAN": "−1", "HSE06": "−1", "DD-PBE0": "−1", "HISS": "−1", "HSE06, relaxed": "−1"}, "those_methods_agree_on_it": true, "formation_energy_of_this_site's_bare_vacancy,_before_any_settling_elsewhere,_by_charge_eV": {"+2": {"r²SCAN": 2.99, "HSE06": 3.13, "DD-PBE0": 3.97, "HISS": 4.09, "HSE06, relaxed": 3.18}, "0": {"r²SCAN": 3.42, "HSE06": 3.25, "DD-PBE0": 3.34, "HISS": 3.85, "HSE06, relaxed": 3.25}}, "energy_of_filling_it_from_½N₂,_with_electrons_at_the_conduction_edge_eV": {"from charge 0 to −1": {"r²SCAN": 0.84, "HSE06": 0.77, "DD-PBE0": 0.31, "HISS": 0.06, "HSE06, relaxed": 0.74}, "from charge +2 to −1": {"r²SCAN": 1.27, "HSE06": 0.9, "DD-PBE0": -0.31, "HISS": -0.19, "HSE06, relaxed": 0.82}}, "notes": ["At charge +1, the film doesn't go back once the defect is undone, but in r²SCAN stays 0.35 eV over where it began."], "note_on_the_runs": "A run of rough relaxations has up to four, with the time of all and the steps of the longest.", "run_times": ["rough r²SCAN relaxations of a search, in our DFT code, 21 runs (168 atoms): 81 to 1,703 s each on 8 vCPUs (AMD EPYC, Intel Xeon).", "relaxations with a learned potential, and not DFT, 2 runs (168 atoms): 7 s each on one shared H100.", "rough r²SCAN relaxations of a search, in our DFT code, 12 runs (168 atoms): 51 to 1,091 s each on 4 vCPUs (AMD EPYC, Intel Xeon).", "r²SCAN relaxation and single point, in our DFT code, 5 runs (168 atoms): 186 to 465 s each on 8 vCPUs (AMD EPYC, Intel Xeon).", "single points in HSE06, DD-PBE0, HISS, with the search for lower states, in our DFT code, 3 runs (168 atoms): 46 to 91 s each on one H100.", "HSE06 relaxation and single point, in our DFT code, 2 runs (168 atoms): 31 to 43 s each on one H100.", "r²SCAN force constants by finite differences, in our DFT code, 3 runs (168 atoms): 167 to 1,394 s each on 8 vCPUs (AMD EPYC, Intel Xeon).", "HSE06 relaxation and single point, in our DFT code (168 atoms): 1,163 s on 16 vCPUs (Intel Xeon).", "the molecule N₂ in each method, with its modes, in our DFT code (2 atoms): 578 s on 8 vCPUs (Intel Xeon).", "the molecule O₂ in each method, in our DFT code (2 atoms): 231 s on 8 vCPUs (AMD EPYC).", "single points in HSE06, DD-PBE0, HISS, with the search for lower states, in our DFT code (168 atoms): 60 s on one H200.", "HSE06 relaxation and single point, in our DFT code (168 atoms): 20 s on one H200.", "single points in r²SCAN, HSE06, DD-PBE0, HISS, with the search for lower states, in our DFT code (168 atoms): 117 s on one H200.", "single points in HSE06, with the search for lower states, in our DFT code (168 atoms): 53 s on one H200."]}